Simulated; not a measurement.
{"formula": "Ba7TiN6", "space_group": "Pbcn", "property": "band gap", "method": {"name": "HSE06, without phonons or spin–orbit coupling, but for the values that name the coupling", "program": "dft", "known_error": "In our tests on 150 semiconductors to which it gave 1 to 4 eV, HSE06 missed the measured gap by 0.3 eV on average, and was up to about 1 eV too narrow in ionic ones."}, "structure": {"cell": {"a": 12.416, "b": 6.988, "c": 14.448}, "sites": [["Ba", "4c", 0, 0.0716, 0.25], ["Ba", "8d", 0.0338, 0.2424, 0.5201], ["Ba", "8d", 0.212, 0.4018, 0.1251], ["Ba", "8d", 0.2312, 0.3309, 0.8722], ["Ti", "4c", 0, 0.5788, 0.25], ["N", "8d", 0.0522, 0.419, 0.3507], ["N", "8d", 0.1177, 0.253, 0.7102], ["N", "8d", 0.1637, 0.1036, 0.0008]], "relaxed_in": "r²SCAN", "starting_structure": "a calculated one from the Materials Project"}, "values": {"band_gap_eV": 2.07, "gap_type": "direct", "valence_top_at": "Γ", "conduction_bottom_at": "Γ", "least_direct_gap_eV": 2.07, "band_gap_with_spin_orbit_eV": 2.07}, "ground_state": {"method": "r²SCAN", "program": "dft", "energy_above_hull_meV_per_atom": 35, "band_gap_eV": 1.6, "magnetic_order": "none"}, "notes_on_the_results": {"notes": ["Spin–orbit coupling doesn't change the gap in r²SCAN on this structure, and so is taken not to change HSE06's."]}, "run_times": {"this_property": ["HSE06 single point with band energies (56 atoms, 4 k-points, bands at 6 k-points): 47 s on 32 vCPUs (Intel Xeon).", "r²SCAN+SOC single point with band energies (56 atoms, 8 k-points, with a search for the band edges over many further k-points): 2.6 min on 16 vCPUs (Intel Xeon).", "Together these used 66 vCPU-minutes.", "Of these, the runs added for a study of the band edges with spin–orbit coupling (methods run: r²SCAN+SOC) used 41 vCPU-minutes.", "A calculation may also rest on runs that weren't added for it."]}}